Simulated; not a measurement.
{"property": "binding energies and charge levels of a defect pair", "host": "silicon", "formula": "Si", "space_group": "Fd-3m", "defect": "B on a site of Si next to Ge on a site of Si", "symbol": "B_Si–Ge_Si", "method": "The defects' values and the gaps are calculated by DFT, and not measured. The main ones are the hybrid HSE06's, with r²SCAN's beside them where those were obtained. The program is the DFT code, a plane-wave PAW code, at 420 eV, with one mean-value k-point in each supercell. In every functional the cell is held at r²SCAN's lattice, and the host's sites and the distances between them are r²SCAN's. At each charge r²SCAN relaxed many starts in the small cell (sites, bonds made or broken, spins and random moves), and the best of those in the main cell. HSE06 then relaxed the best few at the charges that might be stable, with further starts where a carrier might settle on one atom. In the main cell the lowest states' energies add r²SCAN's change from that k-point to a 2×2×2 mesh. Charged cells have Kumagai and Oba's correction (Phys. Rev. B 89, 195205), by our own code, with the static permittivity. Band edges are the perfect crystal's in the same functional, a hybrid's from a coarse mesh plus r²SCAN's change to a fine one, and they aren't shifted to the measured gap. As a check of the size, r²SCAN's lowest structures were relaxed again in the large cell. There is no spin–orbit coupling, dispersion term or vibrational energy. Each run's spin is collinear and fixed. Open shells with no net spin were tried only on dangling bonds in a covalent crystal, or where some moments had turned over by themselves. Holes on separate anions were mostly tried only with parallel spins, so their net spin is undecided.", "known_error": "Against 60 measured levels of pairs, most of them in Si and none a deep one in an oxide, this method's HSE06 missed by 0.09 eV on average and by at most 0.42, so close levels or spins may be in the wrong order, and 14 of the 60 came out metastable or at or beyond a band's edge. Against 18 measured binding energies HSE06 missed by 0.21 eV on average and by at most 0.74, nearly always binding too strongly. Other functionals' values weren't checked against measurements. Levels in wide-gap oxides and nitrides are probably less sure, since they move with the share of exact exchange. The large cell moved about 95% of r²SCAN's levels and bindings by 0.09 eV or less, though it tends to move a layered host's further. Searching 61 defects again, with three times the random moves, found a lower state in HSE06 for 5 of them, by 0.2 to 0.5 eV, and at 7 of 183 stable charges.", "definitions": "The two parts are nearest neighbours of their kinds of site, and an interstitial lies beside its partner or on an atom beside it. A binding energy is the separate parts' energy less the pair's, so it's positive where they attract. At a fixed charge the parts share it in the cheapest way that their counted states allow, which may leave a hole (h⁺) or an electron (e⁻) to the crystal. At a given Fermi level each has its own stable charge, and electrons come and go at that level. A neutral defect is the lowest of its neutral state and its charged ones with their carriers given to the crystal, at the band's edge or self-trapped. Each charge has the lowest sites, shape and spin that were found for it, so a level may join states on unlike sites. Levels are thermodynamic. Stable charges, structures and unlabelled values are HSE06's. A level at or just beyond an edge is of a localised state, and may lie inside the real gap, above all where HSE06's is too narrow. Another functional's values are for the same charges, from its own valence band, and may lie outside its own gap. They're left out where no such state was obtained in it, or its lowest isn't counted. A state isn't counted if a carrier has over 30% of its weight spread on the far half of the atoms, so shallow, hydrogen-like levels are missing, and such a donor or acceptor shows as charged across the gap. Nor is one in which the host breaks down at an extreme charge, by joining its anions with more holes than the parts bring or by further atoms leaving their sites, though most that have a milder charge's shape do count, as do most pairs with v_O at +2. Such states weren't searched in full. A state's energy is its cell's less the perfect cell's, with its electrons exchanged at the valence band's top and no reservoir for its atoms. Its nearest atoms are in Å from its middle. An atom's moment is the spin in its share of the cell, which can be a neighbour's dangling bond's. A small v is a vacancy.", "notes_with_values_in_HSE06_unless_they_name_another_method": [], "band_gap_eV": {"HSE06": 1.14, "r2SCAN": 0.77}, "binding_energies": {"at_fixed_charge": [{"reaction": "B_Si(-1) + Ge_Si(0) → B_Si–Ge_Si(-1)", "binding_eV": {"HSE06": -0.02, "r2SCAN": -0.03, "r2SCAN_in_the_large_cell": -0.03}}], "by_fermi_level_in_HSE06": [{"fermi_level": "the valence band's top", "reaction": "B_Si(-1) + Ge_Si(0) → B_Si–Ge_Si(-1)", "binding_eV": {"HSE06": -0.02}}, {"fermi_level": "mid-gap", "reaction": "B_Si(-1) + Ge_Si(0) → B_Si–Ge_Si(-1)", "binding_eV": {"HSE06": -0.02}}, {"fermi_level": "the conduction band's bottom", "reaction": "B_Si(-1) + Ge_Si(0) → B_Si–Ge_Si(-1)", "binding_eV": {"HSE06": -0.02}}], "between_neutral_defects_in_HSE06": {"binding_eV": {"HSE06": -0.02}, "with_their_carriers_in_the_crystal": ["B_Si–Ge_Si(-1)", "B_Si(-1)"]}, "further_apart_in_r2SCAN": {"charge": -1, "about": "Some pairings beyond nearest neighbours, on the nearest pair's kinds of site, each relaxed once at its spin, with no search. A negative energy means that it's bound more strongly.", "pairings": [{"sites_apart_Å": 3.85, "energy_above_the_nearest_pair_eV": {"r2SCAN": -0.05}}, {"sites_apart_Å": 4.52, "energy_above_the_nearest_pair_eV": {"r2SCAN": -0.03}}, {"sites_apart_Å": 5.45, "energy_above_the_nearest_pair_eV": {"r2SCAN": -0.04}}]}}, "stable_charges_in_HSE06": [-1], "charge_transition_levels": [], "parts_alone": {"B_Si": {"stable_charges_in_HSE06": [-1], "charge_transition_levels": []}, "Ge_Si": {"stable_charges_in_HSE06": [0], "charge_transition_levels": []}}, "states": [{"method": "HSE06, with r²SCAN's change to the finer mesh in its energy", "charge": -1, "stable_for_fermi_levels_eV": [0.0, 1.14], "net_spin_μB": 0, "structure": "One Ge lies on a 4-fold site of Si, with 1 B at 2.15 Å and 3 Si at 2.42 Å. One B lies on a 4-fold site of Si, with 3 Si at 2.07 Å and 1 Ge at 2.15 Å. Those two atoms are 2.15 Å apart.", "energy_eV": {"HSE06": -3177.935}, "of_which_Kumagai_Oba_correction_eV": 0.113, "nearest_atoms": ["Ge -0.62 -0.62 0.62", "B 0.62 0.62 -0.62", "Si -0.61 1.80 -1.80", "Si 1.80 -0.61 -1.80", "Si 1.80 1.80 0.61", "Si -2.10 -2.10 -0.59", "Si -2.10 0.59 2.10", "Si 0.59 -2.10 2.10"]}], "search": {"charges_tried": [-3, -2, -1, 0, 1], "r2SCAN_relaxations_in_the_small_cell": 132, "r2SCAN_relaxations_in_the_main_cell": 5, "HSE06_relaxations": 1}, "host_crystal": {"lattice": "relaxed in r²SCAN", "primitive_cell_Å": ["0.0000 2.7221 -2.7221", "-2.7221 -2.7221 0.0000", "0.0000 2.7221 2.7221"], "atoms_Å": ["Si -2.0415 0.6805 -2.0416", "Si -0.6805 2.0416 2.0416"], "static_permittivity_in_r2SCAN_xx_yy_zz": [11.7, 11.7, 11.7], "supercells": {"small": {"atoms": 64, "nearest_image_Å": 10.9}, "main": {"atoms": 216, "nearest_image_Å": 16.3, "matrix": [[-3, -6, -3], [-3, 0, 3], [-3, 0, -3]], "k_point": [0.23, -0.23, -0.25]}, "large": {"atoms": 512, "nearest_image_Å": 21.8}}}, "run_times": ["search of many r²SCAN relaxations, four at a time, in the small cell, 8 runs (64 atoms): 265 to 567 s each on 16 vCPUs (AMD EPYC).", "r²SCAN relaxation, in the main cell, 9 runs: 70 to 237 s each on 8 vCPUs (AMD EPYC).", "HSE06 band edges, in the primitive cell (2 atoms): 7 s on 32 vCPUs (AMD EPYC).", "r²SCAN band edges, in the primitive cell, 2 runs (2 atoms): 6 to 14 s each on 32 vCPUs (AMD EPYC).", "HSE06 relaxation, in the main cell, 2 runs: 7 to 9 s each on one H100.", "r²SCAN single point, in the main cell on 2×2×2 k-points, 6 runs: 87 to 138 s each on 16 vCPUs (AMD EPYC).", "r²SCAN single point, in the main cell: 63 s on 8 vCPUs (AMD EPYC).", "r²SCAN relaxation, in the large cell: 113 s on 32 vCPUs (AMD EPYC).", "r²SCAN relaxation, in the large cell: 9 s on one H100."]}